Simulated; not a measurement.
{"formula": "As2O3", "space_group": "P2_1/c", "property": "relaxed structure and ground state", "method": {"name": "r²SCANh", "program": "dft", "in_general": "The crystal is relaxed with density functional theory in a plane-wave PAW code, using r²SCANh, a hybrid of r²SCAN with a tenth of exact exchange, with spin. DFT starts from a learned potential's guess (PET-MAD or PET-OMat) where that lies near the starting structure, and from the starting structure too where the guess goes far. A few collinear magnetic orders are tried wherever a moment survives, and the relaxation keeps the starting symmetry unless such an order lowers it. All this is at 0 K, for perfectly ordered crystals, without zero-point energy, spin–orbit coupling, a Hubbard U or long-range dispersion forces. Here r²SCAN relaxes each crystal first and searches its magnetic orders. r²SCANh then relaxes it again on a coarser k-mesh, and its energy is corrected to the usual mesh by the change that r²SCAN shows between the two. That leaves an error of about 2 meV per atom in an insulator, and up to 20 in a metal. Where both functionals give a crystal no moments and a gap of over 0.15 eV, and r²SCAN shows that the coarser mesh displaces its structure, that is corrected in the same way."}, "structure": {"cell": {"a": 4.575, "b": 13.198, "c": 6.815, "beta": 127.75}, "sites": [["As", "4e", 0.1525, 0.1515, 0.1469], ["As", "4e", 0.2907, 0.1038, 0.7498], ["O", "4e", -0.0135, 0.6061, 0.6481], ["O", "4e", 0.1473, 0.2177, 0.577], ["O", "4e", 0.3091, 0.6439, 0.4523]], "relaxed_in": "r²SCANh", "starting_structure": "a measured one from the Crystallography Open Database", "before_relaxation": {"space_group": "P2_1/c", "cell": {"a": 4.53, "b": 12.99, "c": 6.698, "beta": 128.56}, "sites": [["As", "4e", 0.1459, 0.1496, 0.1416], ["As", "4e", 0.2846, 0.1017, 0.7423], ["O", "4e", 0.01, 0.6025, 0.6613], ["O", "4e", 0.1271, 0.219, 0.5647], ["O", "4e", 0.3156, 0.6381, 0.4608]]}}, "values": {"volume_Å3_per_atom": 16.27, "density_g_per_cm3": 4.04, "formation_energy_eV_per_atom": -1.26, "band_gap_eV": 5.09, "least_direct_gap_eV": 5.32, "magnetic_order": "none"}, "measured": ["Measured at an unlisted temperature: a = 4.530 Å, b = 12.990 Å, c = 6.698 Å and β = 128.56° (Pertlik, Monatshefte für Chemie - Chemical Monthly, 1978; COD 9009693). The relaxed volume is 5.6% larger. In the measured cell, the relaxed fractional coordinates put every atom within 0.10 Å of its measured place."], "notes_on_the_results": {"notes": ["Relaxed As₂O₃: space group P2_1/c, 20 atoms in the primitive cell, 16.27 Å³ per atom, 4.04 g/cm³", "Neighbours: As1 has 3 O (1 at 1.78, 1 at 1.79 and 1 at 1.80 Å) [AsO₃ trigonal pyramid]. As2 has 3 O (1 at 1.77, 1 at 1.78 and 1 at 1.79 Å) [AsO₃ trigonal pyramid]. O1 has 2 As at 1.78 and 1.80 Å (126° apart). O2 has 2 As at 1.77 and 1.79 Å (135° apart). O3 has 2 As at 1.78 and 1.79 Å (127° apart).", "The strongest bonds, judged by their lengths, form layers, and the shortest contact between those is O–O at 3.47 Å.", "Formation energy: −1.260 eV per atom, from grey As (space group R-3m) and O₂ molecules.", "Magnetism: no moments.", "r²SCAN had relaxed the crystal to 16.30 Å³ per atom.", "Band gap (r²SCANh): 5.09 eV, indirect, from a point near k = (0.07, 0, 0.05) to a point near k = (0.34, 0, −0.61). The least direct gap is 5.32 eV, at a point near k = (0.28, 0, −0.57). On this structure r²SCAN's gap is 4.38 eV, and its least direct gap is 4.58 eV. Here k is in the reciprocal axes of the conventional cell."]}, "run_times": {"this_calculation": ["r²SCAN single point, 2 runs (20 atoms): 6 s (12 k-points) and 48 s (30 k-points, spin-polarised) on 4 vCPUs (AMD EPYC).", "r²SCAN single point (20 atoms, 112 k-points): 6 s on 16 vCPUs (AMD EPYC).", "r²SCAN relaxation, 2 runs (20 atoms): 13 s (112 k-points, 2 steps) and 46 s (30 k-points, 9 steps) on 16 vCPUs (AMD EPYC).", "r²SCANh relaxation (20 atoms, 12 k-points, 6 steps): 3.3 min on 16 vCPUs (AMD EPYC).", "r²SCAN single point with band energies (20 atoms, 30 k-points, bands at 81 k-points): 10 s on 16 vCPUs (AMD EPYC).", "r²SCAN single point with band energies, 2 runs (20 atoms, 30 k-points): 16 s (bands at 21 k-points) and 28 s (bands at 10 k-points) on 4 vCPUs.", "r²SCANh single point with band energies (20 atoms, 16 k-points, bands at 4 k-points): 49 s on 16 vCPUs (AMD EPYC).", "Together these used 92 vCPU-minutes."]}}